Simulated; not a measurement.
{"formula": "NaSn2(PO4)3", "space_group": "R-3c", "property": "point defect", "of": {"defect": "Na vacancy"}, "method": {"name": "HSE06 supercell at one k-point, with the atoms held where r²SCAN left them after a search in PBEsol, and corrected for its size", "program": "VASP 6.6.1, with our DFT code for the band gap and the permittivities, and pydefect 0.10.1 for the correction"}, "notes": ["Charges from +1 to −1 were calculated, in a supercell of 108 atoms whose images lie 8.9 Å apart. There, at one mean-value k-point, away from Γ, VASP relaxed seven defect structures with PBEsol, and then, with r²SCAN, the best at each charge that the defect held. A relaxation stops, often at its first step in the second functional, once it is predicted to gain under 4 meV more in the first or 8 meV in the second, and that gain is counted. One that runs out of steps may have up to 50 meV left. The size correction (after Kumagai and Oba) uses a static permittivity of 6.2 to 6.7 by axis.", "VASP then ran HSE06 on three of the defect's structures and on the perfect cell, with the atoms held. Those are the states that were stable in r²SCAN or might become so, and the hybrid hasn't tested any other charge. The valence-band top is the perfect cell's highest level, moved by r²SCAN's step from its k-point to the true top, and the gap of 5.4 eV is HSE06's by our DFT code. These values leave out spin–orbit coupling, which hardly changes the ground state's gap.", "The remaining notes are on the crystal's structure and ground state.", "The gap in r²SCAN is typically 20 to 30% too narrow, by our tests."], "caution": "Some of these results are doubtful; see the notes after them.", "values": {"host_band_gap_eV": 5.36, "stable_charges": [0, -1], "transition_levels": [{"charges": "0/-1", "above_valence_band_eV": null, "below_conduction_band_eV": null}]}, "structure": {"cell": {"a": 8.673, "c": 22.231}, "sites": [["Na", "6b", 0, 0, 0], ["Sn", "12c", 0, 0, 0.1452], ["P", "18e", 0.2926, 0, 0.25], ["O", "36f", 0.0182, 0.2053, 0.1929], ["O", "36f", 0.0222, 0.1887, 0.9146]], "relaxed_in": "r²SCAN", "starting_structure": "a calculated one from the Materials Project"}, "ground_state": {"method": "r²SCAN", "program": "our DFT code", "energy_above_hull_meV_per_atom": 0, "magnetic_order": "none"}, "notes_on_the_results": {"notes": ["A carrier is widely spread in the hybrid. In so small a cell its exchange with itself and the size correction then make its level too deep, so that isn't settled. In our tests such acceptors came out 0.15 to 0.35 eV deeper than measured.", "As the Fermi level rises through the gap, the defect's charge goes from 0 to −1. (0/−1) isn't settled, and came out 0.32 eV above the valence-band top and 5.04 eV below the conduction-band bottom. No positive state was found to be stable in the gap (though the crossing (+1/0) lies only 0.20 eV inside the valence band).", "Counting from the valence-band top, the study from r²SCAN's energies, in the same gap, has (0/−1) at 0.20 eV.", "At a charge of −1, its 6 nearest O (at first 2.45 Å away) move about 0.1 Å outwards. At a charge of 0, with one unpaired electron and 42% of the atoms' spin on eight O, its 6 nearest O (at first 2.45 Å away) move about 0.1 Å outwards.", "At a charge of 0 a carrier has a wide orbital, which in so small a cell gains up to 0.09 eV too much by exchange with itself, so it may be bound that much less.", "Not every starting structure settled in the search for a distortion that traps a hole at a charge of −1, so a lower state at a charge of 0 may have been missed.", "HSE06 often makes so wide a gap too narrow, by a few tenths of an eV or, in the widest, by over 2 eV, so levels may lie further from one edge or both than is given, and one just inside the true gap may be missed.", "Another form of this crystal is 1 meV per atom lower, so this one may be unstable to a distortion that this supercell can't hold."], "on_the_method": {"known_error": "This sort of defect wasn't checked systematically, but donors' levels deeper than 0.1 eV were 0.3 eV from measured ones on average, and anion vacancies' 0.5 eV."}}, "run_times": {"this_property": ["Our DFT code, r²SCAN single point (36 atoms, 25 k-points): 17 s on 4 vCPUs (Intel Xeon).", "Our DFT code, HSE06 single point (36 atoms, 16 k-points): 93 s on 16 vCPUs (Intel Xeon).", "Our DFT code, r²SCAN single point with band energies (36 atoms, 50 k-points, bands at 4 k-points): 30 s on 16 vCPUs (Intel Xeon).", "Our DFT code, r²SCAN DFPT Γ-point phonons, permittivity and Born charges with their ground state (36 atoms, 25 k-points, further k-points of its own for the field's response): 47 s on 16 vCPUs (AMD EPYC).", "pydefect, finite-size charge corrections, 17 runs: 2 to 5 s each on 4 vCPUs (AMD EPYC), summing to 50 s.", "Its runs, timed or not, include those on the perfect crystal, and the semilocal search for the defect's structures."]}}